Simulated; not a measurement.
{"formula": "YCrO4", "space_group": "I4_1/amd", "property": "relaxed structure and ground state", "method": {"name": "r²SCAN+D4", "program": "dft", "in_general": "The crystal is relaxed with density functional theory in a plane-wave PAW code, using r²SCAN+D4, with spin. That is r²SCAN, a meta-GGA functional, with the D4 correction for dispersion forces. DFT starts from a learned potential's guess (PET-MAD or PET-OMat) where that lies near the starting structure, and from the starting structure too where the guess goes far. A few collinear magnetic orders are tried wherever a moment survives, and the relaxation keeps the starting symmetry unless such an order lowers it. All this is at 0 K, for perfectly ordered crystals, without zero-point energy, spin–orbit coupling or a Hubbard U. D4 adds an attraction between pairs of atoms, whose strength goes by their elements, their numbers of neighbours and their estimated charges, and a term for triples. For many elements the pairs' strength can change abruptly with the number of neighbours, which put steps of up to 40 meV per atom in the energies of their measured crystals as we scaled the cells. Such steps turned up with Be, Na, Mg, K, Ca, Cr, Mn, Fe, Co, Ni, Rb, Sr, Tc, Ru, Pd, In, Sn, Cs, Ba, Eu, Re, Os, Tl and Pb, though seldom with some of them. Smaller ones, of up to about 7 meV per atom, also turned up with some of the other elements, most often Mo and W.", "caveats": ["The ground state's runs didn't search the filling of the open d or f shell, so a state of lower energy, perhaps with a gap, may have been missed."]}, "notes": ["The dispersion term of r²SCAN+D4 can change abruptly with an atom's number of neighbours. As we scaled measured crystals' cells, this put steps of up to 41 meV per atom in the energies of some with Cr. We didn't check this crystal or its elements' references for such a step. One could make its cell and energy wrong."], "structure": {"origin_choice": 2, "cell": {"a": 7.093, "c": 6.233}, "sites": [["Y", "4a", 0, 0.75, 0.125], ["Cr", "4b", 0, 0.25, 0.375], ["O", "16h", 0, 0.0661, 0.2025]], "relaxed_in": "r²SCAN+D4", "starting_structure": "a measured one from the Crystallography Open Database", "before_relaxation": {"space_group": "I4_1/amd", "origin_choice": 2, "cell": {"a": 7.112, "c": 6.251}, "sites": [["Y", "4a", 0, 0.75, 0.125], ["Cr", "4b", 0, 0.25, 0.375], ["O", "16h", 0, 0.068, 0.207]]}}, "values": {"volume_Å3_per_atom": 13.07, "density_g_per_cm3": 4.34, "formation_energy_eV_per_atom": -2.881, "band_gap_eV": 0.0, "magnetic_order": "ferromagnetic", "net_spin_moment_μB_per_formula_unit": 1.0, "largest_atomic_spin_moment_μB": 0.8}, "measured": ["Measured at an unlisted temperature: a = 7.112 Å and c = 6.251 Å (Comptes Rendus Hebdomadaires des Seances de l'Academie des Sciences 259, 411, 1964; COD 1008143). The relaxed volume is 0.8% smaller. In the measured cell, the relaxed fractional coordinates put every atom within 0.04 Å of its measured place."], "notes_on_the_results": {"notes": ["Relaxed YCrO₄: space group I4_1/amd, 12 atoms in the primitive cell, 13.07 Å³ per atom, 4.34 g/cm³", "Neighbours: Y has 8 O (4 at 2.29 and 4 at 2.42 Å) [distorted YO₈ triangular dodecahedron]. Cr has 4 O at 1.69 Å [CrO₄ tetrahedron, angles 101 to 114°]. O has 1 Cr at 1.69 Å and 2 Y at 2.29 and 2.42 Å. The shortest Y–Cr distance is 3.12 Å, Y–Y 3.87 Å and Cr–Cr 3.87 Å.", "Formation energy: −2.881 eV per atom, from hcp Y (space group P6_3/mmc, ferromagnetic in r²SCAN+D4, unlike the real metal; the moments lower it by about 40 meV per atom), antiferromagnetic bcc Cr (space group Im-3m) and O₂ molecules.", "Magnetism: ferromagnetic, with a net moment of 1.00 μB per formula unit (μ₀M = 0.149 T). The moments within atomic spheres, whose radii are about 0.4 of each atom's shortest bond and so grow with it, are Cr 0.80 μB.", "This is the lowest state found from 18 collinear starts. On the structure relaxed from parallel spins, rougher runs with fewer k-points give the states these energies in meV per Cr, by the share of Cr–Cr pairs that are opposed: parallel, 0; 1/4 at 3.87 Å, 1/4 at 5.87 Å and half at 5.90 Å, +10.2; half at 3.87 Å, half at 5.87 Å and half at 5.90 Å, +16.8; 1/4 at 3.87 Å, 3/4 at 5.87 Å and half at 5.90 Å, +16.9; all at 3.87 Å, all at 5.87 Å and none at 5.90 Å, +32. An order that turns over less often, as with two layers up and two down, or unevenly, as with one spin in four, lies closer to parallel spins, at +10.2 meV per Cr in the rougher runs, but isn't counted as the best other state. The list leaves out further states, from +26 up.", "The Cr ions lie on a symmetry axis with their d level partly filled. Uniform strains that split it led to no clearly lower state, but no run started from a Jahn–Teller distortion that alternates from ion to ion. So r²SCAN+D4 could have missed a gap that needs such a distortion, or an order of the orbitals or charges.", "Band gap (r²SCAN+D4): none, so it is a metal. The density of states at the Fermi level, averaged over about 0.1 eV, is 0.53 per eV per atom. Its spin polarisation is 100%, in favour of the majority spin. It is a half-metal: the minority spin has a gap of 3.15 eV, with the Fermi level 2.52 eV above the gap's lower edge."]}, "run_times": {"this_calculation": ["r²SCAN+D4 single point, 17 runs: from 5 s (12 atoms, 5×5×5 k-mesh, light settings) to 21 s (24 atoms, 48 k-points, spin-polarised, light settings) on 4 vCPUs (AMD EPYC), summing to 2.7 min.", "r²SCAN+D4 single point, 9 runs (spin-polarised): from 7 s (24 atoms, 64 k-points, light settings) to 78 s (48 atoms, 32 k-points, light settings) on 16 vCPUs, summing to 3.2 min.", "r²SCAN+D4 relaxation, 2 runs (12 atoms, 256 k-points, spin-polarised): 8 s (6 steps) and 15 s (8 steps) on 16 vCPUs (AMD EPYC).", "r²SCAN+D4 single point with band energies, 2 runs (12 atoms, 576 k-points, spin-polarised): 7 s (bands at 9 k-points) and 11 s (bands at 146 k-points) on 16 vCPUs (AMD EPYC).", "Together these used 73 vCPU-minutes."]}}